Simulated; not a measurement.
{"title": "the first reaction of F• near the Si–Si back bond of (*Si)₃SiF, on Si(111), with one F on each top Si atom", "sort": "an etchant's first reaction at a bond", "process": "chemical etching, by neutral molecules or atoms in a vacuum, with no ions, light or solvent", "equation": "the surface + F(g) → F (on the site's own Si46), with none of the surface's bonds parted", "notation": "A star marks an atom that is bound to the rest of the solid, a dot a dangling bond, and (g) one molecule or atom in the gas.", "surface": "Si(111), with one F on each top Si atom.", "molecules": ["F, fluorine atom"], "method": {"slab": "The slab was cut from the bulk crystal, with 3 bilayers and an H-capped back. The lowest bilayer and its H are held. For this record DFT relaxed all but the 27 held atoms of the slab's 72 (Si₅₄H₉F₉), in a periodic cell of 11.53 by 11.53 Å at 120° (1.15 nm²) that is 25 Å high.", "dft": "Plane-wave PAW DFT, with a cutoff of 570 eV (around which the plane waves fade out), a 2×2 mesh of k-points shifted from Γ by 0.5 and 0.5 of a step, Gaussian smearing of 0.01 eV and a dipole correction. Each gas is one molecule in a box, at the same cutoff. Structures were converged on r²SCAN+rVV10's own forces, to 0.03 eV/Å unless a doubt says otherwise, by our optimiser, in which a learned potential only chooses the next point. Each energy is then a single point with a search for lower electronic states, magnetic ones included. The values in HSE06-D3(BJ), rev-vdW-DF2 and RPBE are such single points on r²SCAN+rVV10's structures, and not those methods' own minima or saddles. RPBE has no dispersion term, so can put a state that dispersion binds, as it does a large adsorbed molecule, far too high.", "search": "Paths were searched with the potential PET-MAD (PET-MAD-S 1.6, learned from r²SCAN without spin), with D3(BJ) added. From 4 choices of reacting atoms it relaxed 80 poses with the bonds half made, tried to climb from 5 of them to saddles, and drove the bonds from 10 other starts, and found 10 paths, repeats included. The choices were of these sorts: at the reacting atom; at its neighbour. One of the lowest paths was then tried in DFT. A lower path, or another reaction altogether, may exist. Any barrier between the gas and the path's start wasn't searched for in DFT. Beside those counts, a second search from 24 new starts, with another learned potential, offered DFT one further path. Paths that begin after some other reaction were refused. That was so for 1 of the first search's tries, so another reaction may come first.", "zero_point_terms": "They are harmonic, from the vibrations of 6 atoms at and around the reacting bonds, with all the others held.", "warnings": "The optimiser's points go through the program's interface for dynamics, which can warn of a trajectory's energy whenever the search jumps to an unrelated structure. A real change of electronic state at a given structure shows against its single point, and is then listed as a doubt."}, "known_errors": ["For five abstractions of H from silanes and germane by H or Br atoms in the gas, whose measured activation energies are 0.03 to 0.22 eV, r²SCAN+rVV10 and HSE06-D3(BJ) gave no barrier, and CCSD(T) on r²SCAN+rVV10's paths was 67% too low, so all missed our mark. The highest step of one atom's removal didn't predict the measured activation energies of eight whole etches of Si and SiO₂, and missed our mark. Three of those, all by halogens or their atoms, had a stage for which no path to a stable product was found, and the other five were off by 0.8 eV on average (about 80%).", "In a random 44 steps with a whole barrier, a harder search from another seed moved that by a mean 0.04 eV (3%), and lowered no highest saddle by over 0.05 eV, but in two it found only a barrier 0.3 or 0.5 eV (5 or 48%) higher. Of eight with a partial or stray path, it lowered one by 1.05 eV (75% of those barriers' mean). Of 11 with no barrier, it gave a saddle in one. ", "Energies are electronic ones, extrapolated to no smearing, with no zero-point, thermal or entropy terms and no spin–orbit coupling. They hold for this slab and coverage, and the slab's size wasn't varied for this case.", "Only this bond was searched, so the etchant may react more easily at another. "], "doubts": ["Semilocal DFT spreads an unpaired electron too widely, which usually lowers a radical's barriers, and can remove them.", "The full, ordered layer is an idealised ending.", "Some of these results are doubtful; see the notes after them."], "reacting_bonds": {"mechanism_searched": "A search for the cleavage of just this bond found no path from the whole etchant and surface. So this one asked only for the radical's binding to either of its atoms, and the equation tells what followed.", "how_the_search_began": "at the reacting atom", "bonds_to_form": ["Si46–F73"]}, "outcome": "No barrier was found along this path. DFT followed it downhill to the reacted state. It starts 0.19 eV below the reactants apart, with the gas's nearest atom 3.0 Å from one of the surface's.", "values": [{"quantity": "barrier from the path's start to its end", "definition": "No saddle was found, in r²SCAN+rVV10. The other methods didn't test that.", "eV": {"r²SCAN+rVV10": 0.0}}, {"quantity": "reaction energy", "definition": "The energy of the path's end less that of the reactants apart. It's negative where the step releases energy. The product is the minimum in which this path ends, and may not be the lowest.", "eV": {"r²SCAN+rVV10": -3.56, "HSE06-D3(BJ)": -3.11, "rev-vdW-DF2": -3.76, "RPBE": -3.18}, "agreement": "The slab's 3 methods with dispersion agree on the sign, and span 0.65 eV, or 18% of r²SCAN+rVV10's value. RPBE, without dispersion, has the same sign as r²SCAN+rVV10.", "zero_point_term_to_add_eV": {"r²SCAN+rVV10": 0.05}}], "notes": ["HSE06-D3(BJ)'s values are less sure, since the program warned of the path's end (dispersion reference change)."], "states": {"about": "All of these are r²SCAN+rVV10's, unless a key names another method. An atom's number is its place in the cell, and a bonded neighbour is any atom within about 1.3 times the sum of the covalent radii, which at a saddle can be a mere contact. Energies count from the surface before the step, with any arriving gas far away. Bader's charges are left out where their basins were doubtful, and on a slab with covalent bonds between like atoms, where their signs can mislead. Löwdin's are on another scale, and are too positive by the electrons that their orbitals miss, as their mean shows. Atoms' moments are Hirshfeld's. A slab's gap and edges are those of the whole thin slab at its k-points, surface states and underside included, so they aren't the material's own. Those points omit Γ, so they can overstate even the slab's gap, and serve only to compare states. The dipole is the whole cell's, and is positive where its positive end is on top.", "in_order": [{"state": "the surface before the step", "is": "a minimum", "bonded_neighbours_Å": {"Si46": "F64 1.60, Si37 2.34, Si45 2.34, Si43 2.35"}, "loewdin_charges_e": {"Si46": 0.73, "mean of all atoms": 0.05}, "gap_eV": {"r²SCAN+rVV10": 1.29, "HSE06-D3(BJ)": 1.73}, "band_edges_from_the_vacuum_eV": {"r²SCAN+rVV10": {"highest_filled": -6.8, "lowest_empty": -5.51}, "HSE06-D3(BJ)": {"highest_filled": -7.18, "lowest_empty": -5.45}}, "dipole_e_Å": -1.21}, {"state": "the arriving gas", "is": "an atom of F", "bonded_neighbours_Å": {"F73": "none"}, "loewdin_charges_e": {"F73": 0.0, "mean of all atoms": 0.0}, "moments_muB": {"molecule": 1.0, "F73": 1.0}}, {"state": "the path's start", "is": "no minimum, but the point from which DFT's free relaxation began, as the potential's search placed it", "energy_eV": -0.19, "lengths_Å": {"Si46–F73": 4.22}}, {"state": "the path's end", "is": "a minimum", "energy_eV": -3.56, "lengths_Å": {"Si46–F73": 1.62}, "bonded_neighbours_Å": {"Si46": "F64 1.61, F73 1.62, Si43 2.35, Si45 2.38, Si37 2.84", "F73": "Si46 1.62"}, "loewdin_charges_e": {"Si46": 1.14, "F73": -0.47, "mean of all atoms": 0.05}, "gap_eV": {"r²SCAN+rVV10": 0.0, "HSE06-D3(BJ)": 0.0}, "dipole_e_Å": -1.28}]}, "structures": {"about": "Positions in Å of the reacting groups and the atoms that hold them, with the vacuum along +z. The minima and saddles are r²SCAN+rVV10's. The slab is periodic in its plane, so two bonded atoms may be printed a cell apart.", "the path's start": "Si37 5.77 5.55 13.76; Si43 1.92 5.54 13.79; Si45 3.84 2.22 13.79; Si46 3.85 4.44 14.55; F64 3.90 4.47 16.14; F73 2.12 3.43 18.26", "the path's end": "Si37 5.68 5.49 13.72; Si43 1.91 5.56 13.82; Si45 3.88 2.22 13.81; Si46 3.47 4.25 15.00; F64 4.46 4.86 16.10; F73 2.42 3.59 16.05"}, "notes_on_the_results": {"doubts": ["In the path's end the total moment doesn't fit the number of electrons, since levels are partly filled over the k-points. That is no true spin state of one reacting site."]}, "run_times": ["search for the step's paths with the learned potential PET-MAD and D3(BJ), 2 runs (73 atoms): 139 to 852 s each on 16 vCPUs (AMD EPYC).", "starts for a second search with the learned potential PET-MAD and D3(BJ), 2 runs (73 atoms): 104 to 120 s each on 8 vCPUs (AMD EPYC, Intel Xeon).", "searches for saddles and their ends with a learned potential, and not DFT, 2 runs (73 atoms): 21 to 87 s each on one shared H100.", "r²SCAN+rVV10 relaxation, with the learned potential PET-MAD choosing the steps, 6 runs (72 to 73 atoms): 37 to 956 s each on 16 vCPUs (AMD EPYC).", "r²SCAN+rVV10 single point, with a search for lower electronic states, 8 runs (72 to 73 atoms): 61 to 432 s each on 16 vCPUs (AMD EPYC).", "r²SCAN+rVV10 relaxation of a molecule in the DFT code, with the learned potential PET-MAD choosing the steps (1 atoms): 19 s on 8 vCPUs (AMD EPYC).", "r²SCAN+rVV10 single point of a molecule in the DFT code, with a search for lower electronic states (1 atoms): 22 s on 8 vCPUs (AMD EPYC).", "r²SCAN+rVV10 search for saddles and their ends in the DFT code, with the learned potential PET-MAD choosing the steps, 3 runs (73 atoms): 813 to 1,494 s each on 16 vCPUs (AMD EPYC).", "search for the lowest product with the learned potential PET-MAD and D3(BJ) (73 atoms): 142 s on 16 vCPUs (AMD EPYC).", "rev-vdW-DF2 single point of a molecule in the DFT code, with a search for lower electronic states (1 atoms): 17 s on 8 vCPUs (AMD EPYC).", "RPBE single point of a molecule in the DFT code, with a search for lower electronic states (1 atoms): 8 s on 8 vCPUs (AMD EPYC).", "HSE06-D3(BJ) single point of a molecule in the DFT code, with a search for lower electronic states (1 atoms): 10 s on 8 vCPUs (AMD EPYC).", "rev-vdW-DF2 single point, with a search for lower electronic states, 3 runs (72 to 73 atoms): 35 to 194 s each on 16 vCPUs (AMD EPYC).", "RPBE single point, with a search for lower electronic states, 3 runs (72 to 73 atoms): 26 to 122 s each on 16 vCPUs (AMD EPYC).", "HSE06-D3(BJ) single point, with a search for lower electronic states, 3 runs (72 to 73 atoms): 14 to 16 s each on one H200.", "r²SCAN+rVV10 force constants by finite differences in the DFT code, 4 runs (72 to 73 atoms): 171 to 653 s each on 16 vCPUs (AMD EPYC).", "r²SCAN+rVV10 force constants by finite differences in the DFT code (1 atoms): 24 s on 8 vCPUs (AMD EPYC).", "single points on a second search's paths with the learned potential PET-MAD and D3(BJ) (73 atoms): 30 s on 4 vCPUs (AMD EPYC).", "search for open lines to the bond with the learned potential PET-MAD and D3(BJ) (73 atoms): 809 s on 16 vCPUs (AMD EPYC).", "r²SCAN+rVV10 search for a direct attack in the DFT code, with the learned potential PET-MAD choosing the steps, 8 runs (73 atoms): 1,250 to 6,663 s each on 16 vCPUs (AMD EPYC, Intel Xeon).", "search for an intact product with the learned potential PET-MAD and D3(BJ) (73 atoms): 281 s on 16 vCPUs (AMD EPYC)."]}